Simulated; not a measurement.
{"reaction": "BH2(NiPr2) → BH2 + NiPr2", "what": "Loss of NiPr2 from (diisopropylamino)borane as a radical, in the gas", "ligands": {"NiPr2": "diisopropylamido"}, "about": "Each species is calculated as one uncharged molecule in vacuum, in its lowest form found, whatever its form in a real solid, liquid or vapour. Molecules are chosen to fill series, and some have never been made.", "series": ["Loss of NiPr2 from MH2(NiPr2) as a radical, in the gas", "Loss of X from BH2X as a radical, in the gas", "Loss of NiPr2 from B(NiPr2)Z2 as a radical, in the gas"], "method": {"program": "The DFT code, in Gaussian basis sets, with all electrons and scalar relativity (X2C).", "structures": "Shapes, conformers and spins were searched with the learned potential OrbMol-v2. The lowest few of each spin were then relaxed in PBE0-D3(BJ), which also gave the harmonic vibrations. That used x2c-TZVPPall on C and H, and the energies' basis on other atoms.", "energies": "Single points on those structures, each with a search for lower electronic states, in x2c-TZVPPall (quadruple zeta from K on) with added diffuse functions, and with no counterpoise correction. Open shells are unrestricted, and so is a singlet where that lowers it. Each species has the spin that is lowest in ωB97M-V, which is the main method. ωB97M(2) is a double hybrid.", "CCSD(T)": "On restricted Hartree–Fock orbitals, in x2c-TZVPPall, plus MP2's change on going to x2c-QZVPPall with added diffuse functions. Hf to Hg instead have cc-pwCVTZ-PP and cc-pwCVQZ-PP, with core potentials. The valence is correlated, with any shells just under it, and the rest is frozen. It isn't extrapolated to a complete basis.", "thermal_terms": "An ideal gas at 1 bar, of rigid rotors with PBE0-D3(BJ)'s unscaled harmonic vibrations. The entropy of modes under about 100 cm⁻¹ is damped by Grimme's formula. Only one conformer counts, so entropies and free energies of floppy molecules are rough. All the methods share these terms, and the spin–orbit shift.", "charges_and_bond_orders": "Intrinsic charges and spin populations come from the DFT code's own form of intrinsic atomic orbitals, and bond orders are Wiberg–Mayer indices in similar orbitals.", "spin_orbit_coupling": "Only degenerate radicals' first-order lowering is counted, from their PBE0 orbitals, or for a free atom from the DFT code's built-in PBE atom."}, "check_against_measurements": "This reaction counts as unchecked, as the check had too few cases like it. On 36 measured main-group bond enthalpies (nearly all to H, halogens or alkyls, and none of them to Ga or In), ωB97M-V is off by a mean of 10 kJ/mol (3.1%), and passes the marks that were set beforehand.", "check_of_the_search": "Of 139 random reactions that were searched again, with 2.5 times the effort and other random starts, 0 of 263 species and 2 of 32 saddles came out over 4 kJ/mol lower. The largest fall in a barrier was 41 kJ/mol (13%). The reaction enthalpies moved by a mean of 0.1 kJ/mol (0.04%). That leaves out 1 whose repeat hadn't ended.", "products_less_reactants": {"enthalpy_at_298_K_kJ_per_mol": {"ωB97M-V": 552.1, "PBE0-D3(BJ)": 533.3, "r²SCAN-D4": 513.4, "ωB97M(2)": 552.0, "CCSD(T)": 544.2}, "agreement": "The 5 values agree on its sign. They span 39 kJ/mol, or 7% of ωB97M-V's.", "its_parts_kJ_per_mol": {"ωB97M-V electronic energy": 576.7, "spin–orbit shift": 0.0, "PBE0-D3(BJ) zero-point energy": -32.2, "heating to 298 K": 7.7}, "PBE0-D3(BJ)_entropy_at_298_K_J_per_mol_K": 185, "ωB97M-V_Gibbs_energy_at_1_bar_kJ_per_mol": {"298 K": 497, "500 K": 460, "700 K": 422}, "D3(BJ)_dispersion's_part_of_PBE0's_value_kJ_per_mol": 11.8}, "the_broken_bond_in_PBE0-D3(BJ)": {"ligand": "NiPr2", "distances_Å": {"B–N": 1.384}, "bond_order": 1.48, "relaxed_force_constant_N_per_m": 685, "ligand's_intrinsic_charge_e": 0.05, "ligand's_Bader_charge_e": -0.69, "electronic_energy_to_part_the_unrelaxed_fragments_kJ_per_mol": 576, "their_relaxation_afterwards_kJ_per_mol": {"the rest": -2, "the ligand": -17}}, "ceilings_on_the_rate": {"method": "A rough ceiling, as no path was searched: the equilibrium constant, times the rate at which the two products would rejoin if every collision of hard spheres 5 Å across did so, and at most kT/h. A barrier to rejoining, a change of spin or the need to line up makes the real rate lower, perhaps by powers of ten. It's the forward rate alone, in the high-pressure limit, so a small molecule at a reactor's pressure can be far slower, and a surface far faster. The rates aren't checked against measurements, and an error of 10 kJ/mol changes one 8-fold at 300 °C. The methods share their entropies, whose error can be tenfold too, and isn't in the spread.", "200 °C": {"log10_of_the_rate_per_s": {"ωB97M-V": -41.2, "PBE0-D3(BJ)": -39.2, "r²SCAN-D4": -37.0, "ωB97M(2)": -41.2, "CCSD(T)": -40.4}, "spread_across_methods_in_powers_of_ten": 4.3, "in_ωB97M-V": {"set_by": "the products' parting", "ΔH_kJ_per_mol": 554, "log10_of_the_prefactor_of_exp(−ΔH/RT)_per_s": 19.9}}, "300 °C": {"log10_of_the_rate_per_s": {"ωB97M-V": -30.6, "PBE0-D3(BJ)": -28.9, "r²SCAN-D4": -27.1, "ωB97M(2)": -30.6, "CCSD(T)": -29.9}, "spread_across_methods_in_powers_of_ten": 3.5, "in_ωB97M-V": {"set_by": "the products' parting", "ΔH_kJ_per_mol": 554, "log10_of_the_prefactor_of_exp(−ΔH/RT)_per_s": 19.8}}, "400 °C": {"log10_of_the_rate_per_s": {"ωB97M-V": -23.2, "PBE0-D3(BJ)": -21.7, "r²SCAN-D4": -20.2, "ωB97M(2)": -23.2, "CCSD(T)": -22.6}, "spread_across_methods_in_powers_of_ten": 3.0, "in_ωB97M-V": {"set_by": "the products' parting", "ΔH_kJ_per_mol": 554, "log10_of_the_prefactor_of_exp(−ΔH/RT)_per_s": 19.8}}}, "species": [{"species": "BH2(NiPr2)", "name": "(diisopropylamino)borane", "formula": "C6H16BN", "spin": "singlet", "starts_relaxed": {"by the learned potential": 32, "by DFT, until clearly higher": 2}, "in_PBE0-D3(BJ)": {"bonds_to_the_centre": [{"ligand": "H", "count": 2, "distances_Å": {"B–H": 1.197}, "bond_order": 0.97, "relaxed_force_constant_N_per_m": 368, "ligand's_intrinsic_charge_e": 0.0}, {"ligand": "NiPr2", "count": 1, "distances_Å": {"B–N": 1.384}, "bond_order": 1.48, "relaxed_force_constant_N_per_m": 685, "ligand's_intrinsic_charge_e": 0.05}], "angles_degrees": {"H–B–H": [121], "H–B–N": [119, 120]}, "centre's_charge_e": {"intrinsic": -0.06, "Bader": 1.97}, "dipole_moment_D": 2.02, "highest_filled_level_eV": -7.23, "orbital_gap_eV": 7.02, "zero_point_energy_kJ_per_mol": 572.6, "entropy_at_298_K_J_per_mol_K": 399, "strongest_harmonic_infrared_bands_[cm⁻¹,km/mol]": [[1241, 78], [2565, 110], [2640, 142], [3050, 70], [3131, 156]], "atoms_Å": "B 0.000 0.000 0.000; H 0.813 0.517 -0.709; H -0.161 0.372 1.127; C -0.987 -0.498 -2.879; C -0.639 -1.560 -1.848; C 0.744 -2.145 -2.089; N -0.773 -1.044 -0.477; C -1.777 -1.698 0.364; C -3.187 -1.517 -0.180; C -1.452 -3.165 0.609; H -1.991 -0.107 -2.711; H -0.943 -0.915 -3.888; H -0.284 0.334 -2.823; H -1.363 -2.371 -1.953; H 0.970 -2.924 -1.360; H 0.807 -2.579 -3.089; H 1.506 -1.369 -2.005; H -1.721 -1.179 1.323; H -3.418 -0.459 -0.310; H -3.320 -2.017 -1.143; H -3.914 -1.946 0.512; H -2.173 -3.598 1.304; H -0.455 -3.272 1.038; H -1.493 -3.751 -0.311"}}, {"species": "BH2", "name": "boron dihydride", "formula": "H2B", "spin": "doublet", "⟨S²⟩_in_ωB97M-V": 0.751, "starts_relaxed": {"by the learned potential": 8, "by DFT, until clearly higher": 3}, "in_PBE0-D3(BJ)": {"bonds_to_the_centre": [{"ligand": "H", "count": 2, "distances_Å": {"B–H": 1.191}, "bond_order": 1.0, "relaxed_force_constant_N_per_m": 385, "ligand's_intrinsic_charge_e": 0.03}], "angles_degrees": {"H–B–H": [129]}, "centre's_charge_e": {"intrinsic": -0.07, "Bader": 1.27}, "centre's_intrinsic_spin_population": 1.02, "dipole_moment_D": 0.5, "highest_filled_level_eV": -6.16, "orbital_gap_eV": 3.82, "zero_point_energy_kJ_per_mol": 37.8, "entropy_at_298_K_J_per_mol_K": 194, "strongest_harmonic_infrared_bands_[cm⁻¹,km/mol]": [[978, 8], [2583, 14], [2755, 93]], "atoms_Å": "B 0.000 0.000 0.000; H -1.164 -0.142 0.206; H 0.718 -0.601 -0.736"}}, {"species": "NiPr2", "name": "diisopropylaminyl radical", "formula": "C6H14N", "smiles": "CC(C)[N]C(C)C", "spin": "doublet", "⟨S²⟩_in_ωB97M-V": 0.754}], "run_times": ["search over shapes, conformers and spins, with the learned potential OrbMol-v2, 3 runs (3 to 24 atoms): 11 to 113 s each on 4 vCPUs (AMD EPYC).", "PBE0-D3(BJ) relaxations and vibrations, in the DFT code, 2 runs (21 to 24 atoms): 71 to 116 s each on 8 vCPUs (AMD EPYC).", "single points in four functionals, with PBE0's charges and bond orders, in the DFT code, 2 runs (21 to 24 atoms): 65 to 138 s each on 8 vCPUs (AMD EPYC, Intel Xeon).", "PBE0-D3(BJ) relaxations and vibrations, in the DFT code (3 atoms): 30 s on 4 vCPUs (AMD EPYC).", "single points in four functionals, with PBE0's charges and bond orders, in the DFT code (3 atoms): 19 s on 4 vCPUs (AMD EPYC).", "CCSD(T) in a triple-zeta basis, and MP2 in a quadruple-zeta one, in the DFT code, 2 runs (21 to 24 atoms): 402 to 586 s each on 32 vCPUs (AMD EPYC).", "CCSD(T) in a triple-zeta basis, and MP2 in a quadruple-zeta one, in the DFT code (3 atoms): 8 s on 4 vCPUs (AMD EPYC).", "CCSD(T) in a triple-zeta basis, and MP2 in a quadruple-zeta one, in the DFT code, in which at least one calculation stopped for want of memory (21 atoms): 104 s on 16 vCPUs (AMD EPYC).", "PBE0-D3(BJ) single points of the two unrelaxed fragments, in the DFT code (21 atoms): 12 s on 8 vCPUs (AMD EPYC)."]}